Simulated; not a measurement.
{"formula": "Sr5Ta5O17", "space_group": "Pnnm", "property": "surface energy and work function", "of": {"face": "(1 0 0)", "termination": "half a plane of O, with Sr5Ta5O5 at 1.43 Å beneath it as cut"}, "method": {"name": "r²SCAN on a slab", "program": "dft", "known_error": "In our r²SCAN tests, work functions were 0.2 eV too low on average and up to 0.7 (37 faces of 16 crystals), and five elements' mean surface energies within 21% of measurement; compounds' are untested."}, "notes": ["The surface stress is rough: in our test on one face of a metal, it went from 0.8 to 1.9 N/m with the mesh and the thickness.", "The cut leaves half of one plane on each side, and a face that ends in a whole plane can have very different values.", "The slab is bare and stoichiometric. A learned potential (PET-OMat) chose its cut and starting positions, from which r²SCAN relaxed it, with its middle held. A reconstruction may have been missed, and no other thickness was tried.", "The values leave out spin–orbit coupling."], "caution": "Some of these results are doubtful; see the notes after them.", "values": {"surface_energy_J_per_m2": 1.29, "work_function_eV": 3.49, "tensile_surface_stress_averaged_over_directions_N_per_m": 3.4, "outer_atoms_move_out_from_slab_middle_A": {"O": {"least": -0.6, "greatest": -0.21}}}, "structure": {"cell": {"a": 5.676, "b": 32.953, "c": 3.99}, "sites": [["Sr", "2a", 0, 0, 0], ["Sr", "4g", 0.0194, 0.2194, 0], ["Sr", "4g", 0.4913, 0.0901, 0], ["Ta", "2c", 0, 0.5, 0], ["Ta", "4g", 0.0073, 0.3245, 0], ["Ta", "4g", 0.5013, 0.5887, 0], ["O", "2d", 0, 0.5, 0.5], ["O", "4g", -0.003, 0.0835, 0], ["O", "4g", 0.2221, 0.716, 0], ["O", "4g", 0.2208, 0.3779, 0], ["O", "4g", 0.2363, 0.5451, 0], ["O", "4g", 0.2545, 0.6277, 0], ["O", "4g", 0.2576, 0.2883, 0], ["O", "4g", 0.2725, 0.4612, 0], ["O", "4g", 0.5001, 0.8321, 0]], "relaxed_in": "r²SCAN", "starting_structure": "a guess, made by putting other elements into another crystal's structure, and relaxing or resizing it with learned potentials", "slab": {"atoms": 108, "thickness_A": 11.4, "surface_cell": {"a": 3.99, "b": 32.95, "gamma": 90.0}}}, "ground_state": {"method": "r²SCAN", "program": "dft", "energy_above_hull_meV_per_atom": 8, "magnetic_order": "none"}, "notes_on_the_results": {"notes": ["Relaxing moves O atoms by up to 1.0 Å, so the values are of a face that has rearranged, and may no longer end as it was cut.", "The cut breaks 22.8 Sr–O (2.48 to 2.90 Å) and 6.1 Ta–O (2.08 to 2.17 Å) bonds per nm², besides 1.5 Sr–O (3.21 Å) contacts, for the two new faces together.", "The remaining notes are on the crystal's structure and ground state.", "The ground state's Fermi level lies about 0.4 eV above a gap of about 3.3 eV, with 2 electrons between them for every 54 atoms. A functional without exact exchange, or a high symmetry, can spread out a carrier that the real crystal traps."]}, "run_times": {"this_property": ["The learned potential PET-OMat, first guess at the structure, which DFT may not use (54 atoms): 16 s on 4 vCPUs (AMD EPYC).", "The learned potential PET-OMat, screening and relaxations of candidate slabs, 4 runs: from 3.1 min (at most 112 atoms, 1 face) to 12 min (at most 200 atoms, 5 faces) on 16 vCPUs (AMD EPYC), summing to 25 min.", "r²SCAN relaxation in a fixed cell, 4 runs (cell with vacuum): from 3.1 min (54 atoms, 70 k-points, 9 steps) to 24 min (108 atoms, 20 k-points, 8 steps) on 16 vCPUs (Intel Xeon), summing to 62 min.", "r²SCAN single point, 7 runs: from 72 s (54 atoms, 280 k-points) to 11 min (108 atoms, 28 k-points, cell with vacuum) on 16 vCPUs, summing to 36 min.", "Together these used 33 vCPU-hours.", "These runs were for 4 cuts of its faces together."]}}